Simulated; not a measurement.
{"formula": "Pd2P", "space_group": "Fm-3m", "property": "Bader charges", "method": {"name": "r²SCAN, with Bader's analysis of the density", "program": "our DFT code", "known_error": "In our tests on over 100 crystals, our DFT code's and VASP's mean charges of an element differed by 0.01 e in the median, and by about 0.3 e at most, in perchlorates, where our DFT code's match a calculation with all the electrons."}, "notes": ["A Bader charge is not an oxidation state: in a salt it's usually smaller, and in an alloy it also counts how the atoms share the space.", "Our own script averages the atoms' charges, and gives any maximum of the density on a bond between two like atoms of a non-metal or metalloid to those atoms.", "Electrons between the atoms, as in an electride, count as an atom's unless the density has a maximum there."], "caution": "The crystal's structure or ground state is in some doubt; see the notes after the results.", "values": {"mean_charges_e": {"Pd": 0.02, "P": -0.05}, "mean_basin_volumes_Å3": {"Pd": 16.2, "P": 13.6}}, "structure": {"cell": {"a": 5.69}, "sites": [["Pd", "8c", 0.25, 0.25, 0.25], ["P", "4a", 0, 0, 0]], "relaxed_in": "r²SCAN", "starting_structure": "a calculated one from the Alexandria database"}, "ground_state": {"method": "r²SCAN", "program": "our DFT code", "energy_above_hull_meV_per_atom": 73, "magnetic_order": "none"}, "notes_on_the_results": {"notes": ["The remaining notes are on the crystal's structure and ground state.", "Another structure of this formula, one built by analogy with a form of Pd₂As, in space group Cmc2_1, lies 5 meV per atom below the crystal."]}, "run_times": {"this_property": ["Our DFT code, r²SCAN single point with Bader charges (3 atoms, 17×17×17 k-mesh): 8 s on 4 vCPUs (Intel Xeon)."]}}